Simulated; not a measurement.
{"molecule": "NiH", "what": "The cross section and rate for the ionisation of nickel monohydride by electrons, with its polarisability, in the gas", "formula": "HNi", "about": "Each species is calculated as one molecule in vacuum, in its lowest form found. Molecules are chosen to fill series, and some have never been made.", "series": ["The ions of MH, in the gas", "The ions of NiX, in the gas"], "method": {"structure": "The lowest form found of the neutral, a doublet, from starts that the learned potential OrbMol-v2 proposed. It was relaxed in ωB97X-D3(BJ), in PySCF.", "cross_section": "The binary-encounter-Bethe (BEB) model of Kim and Rudd (Phys. Rev. A 50, 3954), a formula with no fitted constant, on the binding and kinetic energies of Hartree–Fock orbitals from PySCF 2.15.1. Those are in def2-TZVP. The highest level is moved to ωB97M-V's vertical ionisation energy, as is any that lies above that, and the others keep Hartree–Fock's energies, which are often too deep. The rates depend strongly on those levels, so they're rougher than the peak. It's the total over all the ions that a collision gives, but leaves out excitation followed by autoionisation. Orbitals of like energies are listed together. Atoms beyond Ne have that basis uncontracted, and SBKJC core potentials, after Huo and Kim (Chem. Phys. Lett. 319, 576). Ionisation from those cores is left out.", "on_G₀W₀'s_levels": "The same sum, on ωB97X-D3(BJ)'s orbitals in that basis, with their binding energies from PySCF's G₀W₀ (density-fitted, by analytic continuation), and with no level moved. Each estimates a band of the photoelectron spectrum, without spin–orbit coupling, though beyond about 20 eV a real band often breaks up into satellites. Levels that DFT puts deeper than 40 eV only keep DFT's energies, and are marked so. A level's make-up is Löwdin's, in the free atoms' orbitals. Each spin has levels of its own, which only roughly stand for the ion's multiplets.", "dipole_and_polarisability": "ωB97M-V without its VV10 term, in PySCF, with all electrons in x2c-TZVPPall and diffuse functions. The polarisability is the electronic part alone, from the dipole in small static fields."}, "checks_against_measurements": ["On 1 measured peak cross section of a transition metal's compound, BEB on Hartree–Fock's levels is off by 0.30 Å² (2.0%), but that is too few to judge. BEB on G₀W₀'s levels is off by 9.7%.", "The rates, and the cross sections away from the peak, aren't checked.", "On 23 measured first photoelectron bands of transition metals' compounds (mostly closed shells), G₀W₀ is off by a mean of 0.25 eV (2.6%) and at most 0.7 eV, which passes the limit of 5% that was set beforehand. Their deeper levels aren't checked.", "On 16 measured polarisabilities (of hydrides, halides, three metallocenes and OsO4), ωB97M-V is off by a mean of 0.31 Å³ (3.6%), which passes the limit of 6% that was set beforehand, as do its trends. It had no case like this one, so this counts as unchecked."], "doubts": ["Some of these results are doubtful; see the notes after them."], "vertical_ionisation_energy_eV": {"ωB97M-V": 8.58, "PBE0-D3(BJ)": 8.49, "r²SCAN-D4": 8.53, "B2GP-PLYP-D3(BJ)": 8.14, "CCSD(T)": 8.59}, "Hartree–Fock_orbitals_[binding_eV,kinetic_eV,electrons]": [[7.1, 14.9, 1, "moved to the ionisation energy"], [10.8, 19.8, 1], [13.2, 21.3, 1], [17.3, 239.0, 3], [19.4, 249.0, 3], [20.8, 247.4, 2], [86.6, 125.8, 3], [93.5, 127.6, 3], [133.3, 66.4, 1], [139.0, 66.9, 1]], "BEB_cross_section_Å²": {"10 eV": 0.208, "12 eV": 0.572, "15 eV": 1.18, "20 eV": 2.02, "30 eV": 3.06, "50 eV": 3.72, "70 eV": 3.79, "100 eV": 3.65, "200 eV": 3.04, "500 eV": 1.99, "1000 eV": 1.3}, "its_peak": {"eV": 65, "Å²": 3.8}, "BEB_rate_coefficient_for_Maxwellian_electrons_m³_per_s": {"kT = 2 eV": {"with_the_methods'_highest_and_lowest_ionisation_energies": [3.5e-16]}, "kT = 3 eV": {"with_the_methods'_highest_and_lowest_ionisation_energies": [1.6e-15, 2e-15]}, "kT = 5 eV": {"with_the_methods'_highest_and_lowest_ionisation_energies": [9.2e-15]}, "kT = 10 eV": {"with_the_methods'_highest_and_lowest_ionisation_energies": [3.6e-14]}}, "on_G₀W₀'s_levels": {"G₀W₀_levels_[binding_eV,kinetic_eV,electrons,make-up]": [[7.9, 121.1, 1, "50% Ni 3d, 42% Ni 4s"], [8.7, 98.0, 1, "40% Ni 4s, 37% Ni 3d"], [9.4, 227.4, 2, "99% Ni 3d"], [10.3, 233.1, 3, "100% Ni 3d"], [11.0, 78.5, 1, "54% H 1s, 34% Ni 3d"], [11.0, 237.5, 1, "100% Ni 3d"], [11.4, 126.2, 1, "55% Ni 3d, 38% H 1s"], [11.8, 242.2, 1, "100% Ni 3d"], [72.6, 125.0, 4, "100% Ni 3p", "DFT's"], [74.6, 125.9, 2, "100% Ni 3p", "DFT's"], [114.1, 65.9, 2, "100% Ni 3s", "DFT's"]], "BEB_cross_section_Å²": {"8 eV": 0.00209, "10 eV": 0.157, "12 eV": 0.508, "15 eV": 1.15, "20 eV": 2.03, "30 eV": 3.14, "50 eV": 4.17, "70 eV": 4.56, "100 eV": 4.75, "200 eV": 4.43, "500 eV": 3.11, "1000 eV": 2.06}, "its_peak": {"eV": 108, "Å²": 4.76}, "BEB_rate_coefficient_for_Maxwellian_electrons_m³_per_s": {"kT = 2 eV": 2.5e-16, "kT = 3 eV": 1.6e-15, "kT = 5 eV": 8.1e-15, "kT = 10 eV": 3.5e-14}, "agreement": "Its first level, at 7.95 eV, is 7% below ωB97M-V's vertical ionisation energy. Its peak is 25% above that on Hartree–Fock's levels, and its rate at kT = 3 eV is 5% below theirs."}, "in_ωB97M-V": {"dipole_moment_D": 2.69, "mean_polarisability_Å³": 5.64}, "atoms_in_ωB97X-D3(BJ)_Å": "Ni 0.000 0.000 0.000; H -0.772 -1.249 -0.198", "notes_on_the_results": {"doubts": ["Hartree–Fock's electronic state is only partly like DFT's, so the sum on its levels is rougher than usual.", "In the reference determinant of B2GP-PLYP-D3(BJ), NiH is a mixture of spins (⟨S²⟩ is 1.41, against 0.75 for a pure doublet), which makes B2GP-PLYP-D3(BJ) less sure."]}, "run_times": ["ωB97X-D3(BJ) relaxations of a neutral species, with its vibrations, and its single points in four functionals and with spin–orbit coupling, and its ions at that structure, its Hartree–Fock orbitals and its dipole in small fields, in PySCF (2 atoms): 129 s on 4 vCPUs (AMD EPYC).", "ωB97X-D3(BJ) single points of a neutral and its cation, with the neutral's Hartree–Fock orbitals and G0W0 levels, in PySCF (2 atoms): 35 s on 4 vCPUs (Intel Xeon)."]}